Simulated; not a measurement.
{"formula": "Ca2InSbO6", "space_group": "P2_1/c", "property": "Seebeck coefficient against doping and temperature", "of": {"carriers": "electrons"}, "method": {"name": "Boltzmann equation at a constant relaxation time, on HSE06's bands with spin–orbit coupling, as our own script fitted them to its levels and r²SCAN's", "program": "The DFT code and BoltzTraP2 26.3.1", "known_error": "In our only tests with gaps over 1 eV in r²SCAN, on three oxides and TiCoSb, whose gaps reach 2.2 eV, it fell short of all 14 measured coefficients, typically by a third."}, "notes": ["BoltzTraP2 interpolated the bands from 167 k-points that symmetry leaves distinct, and misses further points near the edges by about 3 meV.", "Each mass is that of one parabolic band with as many electrons and the same conductivity or Seebeck coefficient.", "The values without an axis are for grains of all orientations side by side. In so low a symmetry the axes are the conductivity's principal ones, which are found anew at each doping and temperature.", "While one sign of carrier conducts, the coefficient depends on how the relaxation time changes with energy, and not on its length. The second set of values has scattering in proportion to the density of states, which in doped crystals missed measurements by more, nearly always falling short, and sometimes had the wrong sign.", "The highest power factor is sought among the dopings of 10¹⁷ to 10²¹ per cm³ that give the coefficient the carriers' own sign, and leave the Fermi level within 0.5 eV of the gap.", "Doping only moves the Fermi level in the static crystal's bands, which is crude at 10²¹ per cm³. Phonon drag and polarons are left out, and whether the crystal can be so doped or so heated isn't calculated.", "The remaining notes are on the crystal's structure and ground state.", "The gap in r²SCAN is typically 20 to 30% too narrow, by our tests."], "caution": "Some of these results are doubtful; see the notes after them.", "values": {"net_doping_per_cm3": [1e+18, 1e+19, 1e+20, 1e+21], "seebeck_coefficient_microvolt_per_K": {"300 K": [-374, -186, -56, null], "600 K": [-464, -270, -104, null], "900 K": [-518, -322, -143, null]}, "seebeck_coefficient_with_scattering_by_density_of_states_microvolt_per_K": {"300 K": [-325, -145, -35, null], "600 K": [-415, -223, -70, null], "900 K": [-468, -273, -102, null]}, "seebeck_coefficient_by_axis_microvolt_per_K": {"best conducting": {"300 K": [-374, -186, -56, null], "600 K": [-464, -270, -104, null], "900 K": [-518, -322, -143, null]}, "second": {"300 K": [-374, -186, -55, null], "600 K": [-464, -269, -104, null], "900 K": [-517, -321, -143, null]}, "third": {"300 K": [-374, -186, -56, null], "600 K": [-464, -270, -104, null], "900 K": [-518, -322, -143, null]}}, "conductivity_over_relaxation_time_1e18_per_ohm_m_s": {"300 K": [0.07, 0.7, 6.6, null], "600 K": [0.068, 0.68, 6.5, null], "900 K": [0.067, 0.66, 6.4, null]}, "conductivity_over_relaxation_time_by_axis_1e18_per_ohm_m_s": {"best conducting": {"300 K": [0.076, 0.75, 7.2, null], "600 K": [0.074, 0.74, 7.1, null], "900 K": [0.072, 0.72, 6.9, null]}, "second": {"300 K": [0.069, 0.68, 6.5, null], "600 K": [0.067, 0.67, 6.4, null], "900 K": [0.065, 0.65, 6.2, null]}, "third": {"300 K": [0.066, 0.66, 6.2, null], "600 K": [0.064, 0.64, 6.2, null], "900 K": [0.063, 0.63, 6.1, null]}}, "fermi_level_above_the_conduction_band_bottom_eV": {"300 K": [-0.05, 0.03, 0.19, null], "600 K": [-0.15, -0.02, 0.18, null], "900 K": [-0.27, -0.09, 0.16, null]}, "conductivity_mass_in_electron_masses": {"300 K": [0.4, 0.4, 0.43, null], "600 K": [0.41, 0.41, 0.43, null], "900 K": [0.42, 0.42, 0.44, null]}, "seebeck_mass_in_electron_masses": {"300 K": [0.39, 0.4, 0.41, null], "600 K": [0.4, 0.4, 0.41, null], "900 K": [0.4, 0.4, 0.41, null]}, "highest_power_factor_over_relaxation_time_1e10_W_per_m_K2_s": {"300 K": 2.6, "600 K": 7.3, "900 K": 13}, "doping_at_that_power_factor_per_cm3": {"300 K": 2e+19, "600 K": 6e+19, "900 K": 1e+20}, "seebeck_coefficient_at_that_power_factor_microvolt_per_K": {"300 K": -130, "600 K": -132, "900 K": -136}, "gap_of_these_bands_eV": 4.11}, "structure": {"cell": {"a": 5.521, "b": 5.712, "c": 9.638, "beta": 124.82}, "sites": [["Ca", "4e", 0.2336, 0.0548, 0.7485], ["In", "2a", 0, 0, 0], ["Sb", "2d", 0.5, 0, 0.5], ["O", "4e", 0.1559, 0.1899, 0.4479], ["O", "4e", 0.2557, 0.7121, 0.4407], ["O", "4e", 0.3677, 0.0422, 0.2613]], "relaxed_in": "r²SCAN", "starting_structure": "a calculated one from the Open Quantum Materials Database"}, "ground_state": {"method": "r²SCAN", "program": "dft", "energy_above_hull_meV_per_atom": 0, "magnetic_order": "none"}, "notes_on_the_results": {"notes": ["The bands are r²SCAN's, corrected by a fit to HSE06's own levels at 50 k-points. Near the edges the fit misses a point that is left out of it by about 7 meV, on average.", "The bands have a gap of 4.11 eV, against a gap of 3.17 eV in r²SCAN with spin–orbit coupling.", "Within 0.3 eV of their bottom, the conduction bands have minima at Γ (one valley). Near the valence band's top the fit misses one of HSE06's own levels by 26 meV.", "A null Seebeck coefficient at one doping is where the Fermi level would lie over 0.5 eV beyond the gap, which wasn't calculated."]}, "run_times": {"this_property": ["r²SCAN+SOC single point with band energies, 5 runs (20 atoms, 36 k-points): from 34 s (bands at 8 k-points) to 88 s (bands at 89 k-points) on 16 vCPUs (Intel Xeon), summing to 4.7 min.", "Gaussian-process model of a hybrid's correction to the bands, 4 runs: 1 s each on 4 vCPUs (AMD EPYC), summing to 4 s.", "HSE06+SOC single point with band energies, 4 runs (20 atoms, 18 k-points, light settings): from 99 s (bands at 9 k-points) to 3.7 min (bands at 12 k-points) on 16 vCPUs (Intel Xeon), summing to 9.9 min.", "BoltzTraP2, band interpolation and Boltzmann transport (20 atoms, 19 bands, 167 irreducible k-points): 4 s on 4 vCPUs (AMD EPYC).", "BoltzTraP2, band interpolation and search for valleys (20 atoms, 19 bands, 167 irreducible k-points): 2 s on 4 vCPUs (AMD EPYC).", "Together these used 3.9 vCPU-hours."]}}